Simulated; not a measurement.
{"formula": "CrIrF6", "space_group": "R-3", "property": "infrared spectrum", "method": {"name": "r²SCAN+U (U = 1 eV on Cr), from the harmonic vibrations at Γ and the Born charges, with those charges from Berry phases, and with the electronic permittivity in HSE06", "program": "dft", "known_error": "In our tests of r²SCAN on 200 measured infrared and Raman lines of 41 crystals, half of the frequencies were within 1.6% and nine in ten within 7%, soft ones worst, but no intensity was compared with a measurement; none of those tests was on a magnet."}, "notes": ["In our tests HSE06's electronic permittivity was 5% below the measured one in MnO, and 7 to 25% below PBEsol+U's in four oxides.", "By symmetry, the optical modes are 3Ag + 3Eg, seen in Raman spectra alone; and 4Au + 4Eu, seen in infrared spectra alone.", "Only a few kinds of bond are examined in naming a mode's motion, so it may also stretch others.", "The lines are at their harmonic, transverse frequencies. Stability away from Γ wasn't calculated. Intensities are areas, averaged over directions and for a mole of the formula as it's written. A relative one has the largest as 100, and is null where symmetry forbids the line. Brackets give the direction of the field that is absorbed. Only the main shares of the kinetic energy are given.", "The values leave out spin–orbit coupling.", "The remaining notes are on the crystal's structure and ground state.", "In our tests on five chlorides and bromides, the gap in r²SCAN with a U was up to 1.5 eV too narrow. We have tested no fluoride, whose gap may be several eV too narrow.", "With spin–orbit coupling a gap in r²SCAN+U is usually too narrow, so it needn't be nearer the real one than the gap without.", "r²SCAN+U can choose the wrong magnetic order, or give one to a crystal that really has none."], "values": {"infrared_active_lines": 8, "strongest_line_cm-1": 537, "its_intensity_km_per_mol": 1589, "total_intensity_km_per_mol": 2735, "highest_polar_longitudinal_frequency_cm-1": 674, "lines": [{"frequency_cm-1": 169, "symmetry": "Eg", "relative_intensity": null, "raman_active": true, "kinetic_energy": "F 100%"}, {"frequency_cm-1": 215, "symmetry": "Eu (⊥ c)", "relative_intensity": 0, "raman_active": false, "kinetic_energy": "F 93%"}, {"frequency_cm-1": 233, "symmetry": "Au (∥ c)", "relative_intensity": 0, "raman_active": false, "kinetic_energy": "F 71%, Ir 26%"}, {"frequency_cm-1": 247, "symmetry": "Ag", "relative_intensity": null, "raman_active": true, "kinetic_energy": "F 100%"}, {"frequency_cm-1": 251, "symmetry": "Eu (⊥ c)", "relative_intensity": 2, "raman_active": false, "kinetic_energy": "Cr 41%, F 35%, Ir 24%"}, {"frequency_cm-1": 277, "symmetry": "Au (∥ c)", "relative_intensity": 3, "raman_active": false, "kinetic_energy": "F 56%, Cr 41%"}, {"frequency_cm-1": 298, "symmetry": "Ag", "relative_intensity": null, "raman_active": true, "kinetic_energy": "F 100%"}, {"frequency_cm-1": 321, "symmetry": "Eg", "relative_intensity": null, "raman_active": true, "kinetic_energy": "F 100%"}, {"frequency_cm-1": 419, "symmetry": "Au (∥ c)", "relative_intensity": 0, "raman_active": false, "kinetic_energy": "F 61%, Cr 27%"}, {"frequency_cm-1": 431, "symmetry": "Eu (⊥ c)", "relative_intensity": 5, "raman_active": false, "kinetic_energy": "F 61%, Cr 29%"}, {"frequency_cm-1": 533, "symmetry": "Au (∥ c)", "relative_intensity": 61, "raman_active": false, "kinetic_energy": "F 80%", "motion": "stretches Cr–F and Ir–F"}, {"frequency_cm-1": 537, "symmetry": "Eu (⊥ c)", "relative_intensity": 100, "raman_active": false, "kinetic_energy": "F 80%, Cr 15%", "motion": "stretches Cr–F and Ir–F"}, {"frequency_cm-1": 579, "symmetry": "Eg", "relative_intensity": null, "raman_active": true, "kinetic_energy": "F 100%", "motion": "stretches Ir–F and Cr–F"}, {"frequency_cm-1": 611, "symmetry": "Ag", "relative_intensity": null, "raman_active": true, "kinetic_energy": "F 100%", "motion": "stretches Ir–F and Cr–F"}]}, "structure": {"cell": {"a": 4.917, "c": 13.553}, "sites": [["Cr", "3a", 0, 0, 0], ["Ir", "3b", 0, 0, 0.5], ["F", "18f", -0.0194, 0.3232, 0.4148]], "relaxed_in": "r²SCAN+U (U = 1 eV on Cr)", "starting_structure": "a calculated one from the Open Quantum Materials Database"}, "ground_state": {"method": "r²SCAN+U", "program": "dft", "energy_above_hull_meV_per_atom": 10, "magnetic_order": "ferromagnetic"}, "notes_on_the_results": {"notes": ["The Born charges, as means over directions and each element's atoms, are 3.73 for Cr, 2.68 for Ir and −1.07 for F. A line's dipole needn't follow from the mean Born charges, since their principal values run from −2.35 to −0.38 for F."]}, "run_times": {"this_property": ["r²SCAN+U finite-difference Γ-point phonons with their ground state (8 atoms, 196 k-points, spin-polarised): 83 s on 16 vCPUs (Intel Xeon).", "r²SCAN+U single point with Berry-phase polarisation (8 atoms, 6×6×6 k-mesh, spin-polarised): 9 s on 4 vCPUs (Intel Xeon).", "r²SCAN+U single point with Berry-phase polarisation, 8 runs (8 atoms, 6×6×6 k-mesh, spin-polarised): 9 to 15 s each on 16 vCPUs (Intel Xeon), summing to 1.7 min.", "HSE06 single point (8 atoms, 4×4×4 k-mesh, spin-polarised): 10 s on 16 vCPUs (Intel Xeon).", "HSE06 DFPT permittivity and Born charges with their ground state (8 atoms, 4×4×4 k-mesh, further k-points of its own for the field's response, spin-polarised): 2.5 min on 16 vCPUs (Intel Xeon).", "Together these used 93 vCPU-minutes."]}}